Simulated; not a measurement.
{"material": "amorphous Ta₇₈Ti₁₇Si₅ oxide", "nominal_atomic_percent": {"O": 70.5, "Si": 1.47, "Ta": 23.01, "Ti": 5.01}, "how_its_cells_were_made": "The learned potential PET-MAD-S 1.6 cooled 6 melts of about 100 atoms (starting temperature 4000 to 4400 K) at 89 to 97 K/ps, with its pressure corrected to DFT's, to 45% of their starting temperature, and then to 300 K in a few ps. VASP, in r²SCAN+rVV10 without spin, then relaxed each glass's atoms and volume at 0 K. Springs kept the hot anions from pairing. So fast a quench leaves more disorder than a real glass has, and the composition may really crystallise or unmix.", "cell": "Number 2 of 6. One cell's values scatter about the glass's.", "atoms_in_the_cell": {"O": 69, "Si": 2, "Ta": 22, "Ti": 5}, "structure": {"method": "A learned potential's quench, last relaxed in r²SCAN+rVV10 by our DFT code.", "cubic_cell_side_angstrom": 11.027, "positions_angstrom": {"O": [[10.26, 10.02, 9.03], [10.95, 0.96, 5.98], [4.87, 4.01, 9.15], [0.57, 7.08, 8.51], [4.32, 1.02, 2.46], [6.31, 2.4, 3.69], [6.14, 7.71, 5.89], [1.52, 5.18, 3.61], [0.83, 2.98, 4.78], [5.44, 0.46, 5.36], [10.69, 4.37, 1.78], [5.8, 4.94, 0.49], [9.95, 9.6, 4.28], [5.55, 8.45, 8.72], [7.57, 9.42, 10.49], [3.42, 8.19, 5.4], [9.72, 1.0, 0.43], [4.88, 9.35, 0.12], [0.12, 3.53, 7.39], [7.66, 5.51, 5.24], [1.59, 0.4, 0.05], [10.1, 5.72, 4.26], [5.65, 9.62, 3.56], [10.34, 4.58, 10.08], [7.69, 2.65, 6.22], [5.54, 3.88, 5.87], [6.69, 10.53, 7.88], [8.35, 5.5, 0.77], [3.93, 5.58, 4.93], [9.7, 7.53, 5.96], [7.94, 7.91, 3.72], [6.77, 0.84, 10.26], [7.73, 3.68, 8.86], [8.2, 8.11, 7.97], [5.78, 1.87, 7.69], [1.04, 9.37, 6.64], [1.47, 2.15, 2.06], [5.48, 7.23, 2.4], [6.98, 4.73, 2.88], [7.75, 0.43, 4.55], [3.28, 4.52, 1.7], [2.29, 10.22, 3.97], [3.96, 2.62, 0.34], [2.93, 9.46, 1.41], [10.11, 7.19, 2.08], [9.58, 7.32, 10.42], [2.97, 3.57, 6.49], [3.75, 6.73, 0.0], [0.95, 6.61, 0.14], [8.86, 0.13, 6.69], [2.5, 4.92, 9.8], [10.35, 1.06, 3.14], [1.1, 1.22, 8.1], [2.6, 0.88, 6.0], [6.43, 5.75, 7.67], [4.22, 0.1, 9.51], [3.69, 3.12, 4.0], [0.8, 7.91, 4.03], [2.33, 8.8, 9.76], [3.37, 6.88, 8.04], [7.16, 0.36, 1.96], [9.13, 3.28, 4.06], [3.92, 9.74, 7.22], [0.31, 9.94, 1.86], [2.88, 7.51, 2.73], [7.56, 3.02, 0.96], [1.39, 6.41, 6.03], [9.15, 5.46, 7.58], [9.54, 1.89, 8.77]], "Si": [[7.15, 4.57, 1.28], [4.02, 3.99, 5.31]], "Ta": [[2.42, 6.58, 4.4], [10.4, 0.53, 7.91], [6.14, 3.71, 7.89], [7.83, 6.57, 6.79], [3.01, 10.24, 10.65], [3.26, 2.67, 2.18], [2.11, 6.76, 9.65], [10.85, 4.15, 3.63], [10.23, 5.89, 0.62], [8.94, 8.73, 9.51], [6.89, 0.83, 6.52], [9.61, 0.3, 4.7], [1.44, 2.4, 6.47], [2.61, 10.05, 5.88], [5.9, 0.56, 3.41], [4.62, 7.97, 7.2], [7.36, 3.75, 4.52], [9.66, 3.89, 8.55], [4.04, 4.48, 10.92], [5.94, 10.25, 9.61], [0.22, 0.73, 1.42], [9.82, 7.61, 3.89]], "Ti": [[7.83, 1.3, 0.59], [0.34, 7.59, 6.8], [4.23, 7.92, 1.3], [6.17, 7.99, 3.93], [1.67, 9.08, 2.78]]}}, "density": {"method": "The volume that VASP's r²SCAN+rVV10 gave after the learned potential's quench.", "known_error": "It was 4% from the measured density (root mean square) in 45 oxide glasses and dense films.", "g_per_cm3": 6.66}, "thermal_conductivity": {"method": "Calculated by the harmonic theory of Allen and Feldman, in r²SCAN+rVV10 without spin, by our plane-wave PAW DFT code. That relaxed the cell's atoms again at its volume, to 0.003 eV/Å, and found its force constants by perturbation theory, at 500 eV and Γ. They were interpolated to 4×4×4 wavevectors, with the long-ranged forces of the Born charges. A mode's diffusivity sums its couplings to the others by the heat flux, and we gave that sum's delta function a Gaussian's standard deviation of 1.2 meV, which is four spacings of the lower half of the modes. The modes have Bose–Einstein statistics, and the structure is frozen at every temperature. Anharmonicity, the long free paths of sound waves, any electrons' heat and a film's interfaces are left out.", "known_error": "It usually reads low, and it failed its check on films. For about 55 bulk oxide glasses at room temperature, it gave a median 0.8 of the measured value, and 0.65 to 1.1 for eight in ten. About a quarter of those were measured as diffusivities, which we multiplied by our own heat capacities. For 19 oxide and nitride films the median was 0.8 too, but that range was 0.5 to 1.6, and it predicted the changes between one laboratory's films no better than assuming none. In–Zn and In–Ga–Zn oxides read 0.45 to 0.75, and no oxide of Hf or Zr could be checked. Other temperatures are nearly unchecked, and the cold values can be much lower still, as Si₃N₄'s was at 100 K.", "at_300_k_w_per_m_k": 0.665, "along_x_y_and_z_at_300_k_w_per_m_k": [0.695, 0.627, 0.672], "by_temperature_w_per_m_k": {"100 K": 0.351, "150 K": 0.469, "200 K": 0.554, "250 K": 0.617, "300 K": 0.665, "400 K": 0.729, "500 K": 0.768, "600 K": 0.792}}, "dielectric_response": {"method": "Perturbation theory in r²SCAN+rVV10 by our DFT code, on a shifted 2×2×2 mesh, with the ions' part from the harmonic modes at Γ. One soft mode can dominate that part in a cell.", "known_error": "These weren't themselves checked against measurements. In 356 oxide cells both constants were a median 2% above those of a method in VASP, whose static constant erred by about 25% against measured oxides. That one was 1.6 to 1.8 times too high for five of nine films with much La or Zr, and only 0.4 to 0.6 of the four highest measured constants, those of Nb₂O₅, SrTa₂O₆, LaLuO₃ and a bismuth borate.", "electronic_dielectric_constant": 4.21, "static_dielectric_constant": 17.0, "mean_born_charges_e": {"O": -2.44, "Si": 4.27, "Ta": 6.22, "Ti": 4.64}}, "run_times": ["r²SCAN+rVV10 relaxation, perturbation theory with a field and Allen–Feldman sums in our DFT code (98 atoms): 580 s on 16 vCPUs (AMD EPYC)."]}